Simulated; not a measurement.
{"formula": "K7O2I2Br", "space_group": "I4/mmm", "property": "effective masses", "method": {"name": "r²SCAN+rVV10 without spin–orbit coupling or phonons, as the bare bands' conductivity masses, averaged over each edge's carriers at 300 K", "program": "The DFT code and BoltzTraP2 26.3.1", "known_error": "In our tests against HSE06 with spin–orbit coupling, r²SCAN's mean masses were 8% off for the electrons of 12 semiconductors and 13% off for the holes of nine, which were mostly too light."}, "notes": ["A carrier's mass is the harmonic mean over directions.", "The distance to the next band is the least at one k-point, among the states within 0.1 eV of the edge.", "Values are capped at 50 mₑ. A heavier mass is only rough, and the interpolation's noise can make it far too light.", "The remaining notes are on the crystal's structure and ground state.", "The gap in r²SCAN+rVV10 is typically 20 to 30% too narrow, by our tests."], "structure": {"cell": {"a": 5.188, "c": 27.531}, "sites": [["K", "2a", 0, 0, 0], ["K", "4e", 0, 0, 0.1866], ["K", "8g", 0, 0.5, 0.0914], ["O", "4e", 0, 0, 0.0941], ["I", "4e", 0, 0, 0.3157], ["Br", "2b", 0, 0, 0.5]], "relaxed_in": "r²SCAN+rVV10", "starting_structure": "a calculated one from the Alexandria database"}, "values": {"electron_mass_mₑ": 0.39, "electron_masses_by_direction_mₑ": {"in the ab plane": 0.38, "along c": 0.42}, "electron_density_of_states_mass_mₑ": 0.38, "effective_density_of_conduction_states_at_300_K_per_cm3": 5.9e+18, "conduction_bottom_at": "Γ", "distance_to_the_next_conduction_band_eV": 0.75, "hole_mass_mₑ": 2.1, "hole_masses_by_direction_mₑ": {"in the ab plane": 1.4, "along c": "over 50"}, "hole_density_of_states_mass_mₑ": 5.3, "effective_density_of_valence_states_at_300_K_per_cm3": 3.1e+20, "valence_top_at": "Γ", "distance_to_the_next_valence_band_eV": 0.0}, "ground_state": {"method": "r²SCAN+rVV10", "program": "dft", "energy_above_hull_meV_per_atom": 5, "magnetic_order": "none"}, "notes_on_the_results": {"notes": ["Holes, whose edge lies at Γ: 1.37 mₑ in the ab plane and 180 along c, with a harmonic mean of 2.05. Their density-of-states mass, with all bands and valleys, is 5.30 mₑ. Two bands meet at the edge, to within 5 meV."]}, "run_times": {"this_property": ["r²SCAN+rVV10 single point with band energies, 2 runs (12 atoms, 25 k-points): 10 s (bands at 1 k-point) and 18 s (bands at 21 k-points) on 4 vCPUs (Intel Xeon).", "r²SCAN+rVV10 single point with band energies, 5 runs (12 atoms, 25 k-points): from 11 s (bands at 208 k-points) to 19 s (bands at 92 k-points) on 16 vCPUs, summing to 79 s.", "BoltzTraP2, band interpolation and Boltzmann transport (12 atoms, 6 bands, 435 irreducible k-points): 8 s on 4 vCPUs (AMD EPYC).", "Together these used 23 vCPU-minutes."]}}